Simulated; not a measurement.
{"formula": "ScTiNi4Ga2", "space_group": "P-6m2", "property": "optical response and colour of a metal", "method": {"name": "r²SCAN", "program": "dft", "known_error": "In our tests on 21 metals, its reflectance near 633 nm missed the measured one by 4 percentage points in the median, but by 19 to 28 in copper, TiN and AuAl₂, and in an earlier test by 38 in VN."}, "notes": ["The spectrum is that of independent particles, without local fields or spin–orbit coupling. The free electrons' damping isn't calculated, but taken as 0.1 eV. The transitions between bands are smeared by 0.1 eV, and their lifetimes, which would smooth peaks and dips, are left out.", "A reflectance is a flat surface's at normal incidence, and the colour is that of its mirror reflection in daylight. They and ε are means over polarisations. The film is free-standing and has that mean ε, and the sunlight is AM1.5G. The sphere is far smaller than the wavelength, and a value for a range is a mean over photon energy. The dip is the lowest clear local minimum from 390 to 750 nm, and its place is only rough.", "The lowest plasmon is taken as the first energy at which ε₁ rises through zero with an ε₂ under 2, or under 5 if that zero is sharp. The strongest peak of energy loss can lie far higher. Over 8 eV ε₁ often grazes zero, so the plasmon can be many eV wide, and another zero could have counted. Its energy hasn't been tested against measurement."], "values": {"unscreened_plasma_energy_of_free_electrons_eV": 4.1, "least_unscreened_plasma_energy_over_polarisations_eV": 2.87, "polarisation_of_plasmon_and_onset": "across c", "lowest_plasmon_eV": 14.54, "interband_onset_eV": null, "reflectance_percent": {"450 nm": 55, "550 nm": 54, "633 nm": 51, "650 nm": 50}, "permittivity_at_633_nm": {"ε1": 4.0, "ε2": 20}, "dip_in_reflectance": {"wavelength_nm": 690, "reflectance_percent": 50}, "interband_ε2": {"0.5 eV": 53, "0.75 eV": 27, "1 eV": 25, "1.25 eV": 22, "1.5 eV": 22, "2 eV": 20, "3 eV": 15, "5 eV": 6.6}, "colour_CIELAB": {"L*": 78, "a*": -2, "b*": -1, "C*": 2}, "sunlight_absorbed_by_an_opaque_piece_percent": 43, "daylight_through_a_10_nm_film_percent": 22, "width_of_hyperbolic_range_eV": 0.0, "absorption_of_a_small_sphere_in_water_um2_per_um3": {"400 to 700 nm": 14, "700 to 1350 nm": 5.8}, "mean_interband_ε2_from_800_to_2500_nm": 26}, "structure": {"cell": {"a": 4.009, "c": 7.841}, "sites": [["Sc", "1a", 0, 0, 0], ["Ti", "1d", "1/3", "2/3", 0.5], ["Ni", "2g", 0, 0, 0.3442], ["Ni", "2h", "1/3", "2/3", 0.1771], ["Ga", "2i", "2/3", "1/3", 0.2577]], "relaxed_in": "r²SCAN", "starting_structure": "a calculated one from the Open Quantum Materials Database"}, "ground_state": {"method": "r²SCAN", "program": "dft", "energy_above_hull_meV_per_atom": 36, "magnetic_order": "none"}, "notes_on_the_results": {"notes": ["The free electrons' plasma energy is 4.10 eV (4.6 across c and 2.9 along c). The plasmon is given for light polarised across c, where the crystal conducts best. That polarisation's ε₁ first rises through zero at 1.64 eV, but with an ε₂ of 20 that is too damped to count as a plasmon. The lowest zero that is sharp, or has little loss, is the plasmon at 14.54 eV.", "For light polarised across c, the ε₂ of the transitions between bands is already over 1 at 0.3 eV, the lowest energy that is looked at, so no onset is given. A clear window, in which it stays under 1 just above the plasmon, is looked for only where the plasmon lies under 5 eV.", "At 633 nm, by axis, ε is 2.3 + 23i across c and 7.3 + 14i along c. Depending on the polarisation, it reflects 54% across c and 43% along c, a contrast of 11 points.", "The absorption of a small sphere of it in water has no strong, clear peak between 0.5 and 5 eV, but rises to 78 μm² per μm³ by 5 eV. The sphere's plasmon needs ε₁ near −3.5 and a small ε₂.", "From 0.78 eV to 1.63 eV, ε₁ is negative for one polarisation and positive for another, and that is the widest of several such stretches. But to count as hyperbolic it has to be larger in size than ε₂ in both, and no such range is 0.05 eV wide. Within that stretch it comes nearest at 1.04 eV, where ε is −18 + 28i across c and 15 + 21i along c."]}, "run_times": {"this_property": ["r²SCAN single point with independent-particle optics (8 atoms, 726 k-points, 127 bands, k·p interpolation between the k-points): 91 s on 4 vCPUs (AMD EPYC)."]}}